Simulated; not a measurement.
{"formula": "Ba2SrBi6Ta6O27", "space_group": "Immm", "property": "relaxed structure and formation energy", "method": {"name": "r²SCAN", "program": "dft", "known_error": "On oxides and halides in our tests, it missed measured formation enthalpies by 0.07 eV per atom and volumes by 1% on average. Its competing phases and elements may have used any of our builds. Put on one zero, their energies agreed within 0.13 meV per atom in nine of ten, but about one magnetic run in fifty ended in another state."}, "notes": ["The values with spin–orbit coupling rest on a further run, with no atom moved. All the others leave it out. In our tests on four compounds of Pb, formation energies lay 0.12 eV per atom below measured enthalpies on average without the coupling, and 0.03 below with it.", "The hull is built from a list of measured and predicted phases of these elements, in the same method. Most of those were relaxed by a learned potential and then loosely by DFT, which in a few left the potential's cell as it was.", "In our tests the cohesive energies of 22 transition metals missed by 0.4 eV per atom on average, and a compound carries its elements' errors in proportion.", "Without spin–orbit coupling, which lowers free atoms of Tl, Pb, Bi and Po, the cohesive energy is too high.", "A label such as Bi1 counts that element's sites, in the structure's order.", "Our list of phases has no other structure of this formula, so none was compared.", "The relaxed crystal is itself among the listed phases, one from the Materials Project.", "With spin–orbit coupling a gap in r²SCAN is usually too narrow, so it needn't be nearer the real one than the gap without."], "caution": "Some of these results are doubtful; see the notes after them.", "values": {"formation_energy_eV_per_atom": -2.565, "energy_above_hull_meV_per_atom": 19, "cohesive_energy_eV_per_atom": 5.99, "band_gap_eV": 2.64, "density_g_per_cm3": 9.08, "volume_Å3_per_atom": 13.64, "magnetic_order": "none", "formation_energy_with_spin_orbit_eV_per_atom": -2.494, "band_gap_with_spin_orbit_eV": 2.22, "dimensions_of_bonding": 3, "is_polar": false, "nearest_neighbours_Å": {"Ta–O": 1.86, "Bi–O": 2.25, "Sr–O": 2.67, "Ba–O": 2.76}, "neighbours": {"Ba": "12 O at 2.76 to 2.84 Å [BaO₁₂ cuboctahedron]", "Sr": "12 O (4 at 2.67, 4 at 2.75 and 4 at 2.80 Å) [SrO₁₂ cuboctahedron]", "Bi1": "8 O (2 at 2.35, 2 at 2.36 and 4 at 2.79 Å)", "Bi2": "6 O (4 at 2.25 to 2.32 and 2 at 2.90 Å) [2 more O at 3.11 Å]", "Ta1 and Ta2": "6 O at 1.86 to 2.21 Å [TaO₆ octahedron, uneven bonds, angles 82 to 98°]", "O1": "2 Ta at 2.21 Å (180° apart) and 4 Ba at 2.77 Å", "O2": "2 Ta at 2.15 Å (177° apart), 2 Ba at 2.76 Å and 2 Sr at 2.80 Å", "O3": "1 Ta at 1.86 Å and 4 Bi at 2.90 Å", "O4": "2 Ta at 1.96 Å (160° apart) and 2 Sr at 2.67 Å", "O5 and O8": "4 Bi at 2.25 to 2.36 Å", "O6 and O9": "2 Ta at 1.97 to 1.98 Å (169 to 173° apart) and 2 Ba at 2.82 to 2.84 Å", "O7": "2 Ta at 1.97 Å (169° apart), 1 Sr at 2.75 Å and 1 Ba at 2.81 Å", "O10": "1 Ta at 1.87 Å and 2 Bi at 2.79 Å"}, "shortest_distances_of_other_pairs_Å": {"Sr–Ta": 3.5, "Ba–Ta": 3.53, "Bi–Bi": 3.69, "Ta–Ta": 3.87, "Bi–Ta": 3.9, "Ba–Ba": 3.92, "Sr–Sr": 3.93, "Ba–Sr": 3.93}, "lowest_mixture_of_other_formulas": [{"formula": "BaBi2Ta2O9", "space_group": "Cmc2_1", "share_of_atoms": 0.667, "formation_energy_eV_per_atom": -2.575, "structure_is_by_analogy": true}, {"formula": "SrBi2Ta2O9", "space_group": "Cmc2_1", "share_of_atoms": 0.333, "formation_energy_eV_per_atom": -2.601, "structure_is_from": "the Materials Project"}], "energy_above_that_mixture_meV_per_atom": 19}, "structure": {"cell": {"a": 3.925, "b": 11.78, "c": 24.777}, "sites": [["Ba", "4g", 0, 0.3335, 0], ["Sr", "2a", 0, 0, 0], ["Bi", "4i", 0, 0, 0.1983], ["Bi", "8l", 0, 0.3369, 0.2022], ["Ta", "4i", 0, 0, 0.4106], ["Ta", "8l", 0, 0.3359, 0.4131], ["O", "2c", 0.5, 0.5, 0], ["O", "4h", 0, 0.3307, 0.5], ["O", "4i", 0, 0, 0.3354], ["O", "4j", 0.5, 0, 0.0732], ["O", "4j", 0.5, 0, 0.2505], ["O", "4j", 0.5, 0, 0.4184], ["O", "8l", 0, 0.163, 0.0793], ["O", "8l", 0, 0.1678, 0.2501], ["O", "8l", 0, 0.1677, 0.4169], ["O", "8l", 0, 0.3502, 0.3378]], "relaxed_in": "r²SCAN", "before_relaxation": {"source": "a calculated one from the Materials Project", "space_group": "Immm", "cell": {"a": 3.889, "b": 11.869, "c": 25.66}, "sites": [["Ba", "4g", 0, 0.3326, 0], ["Sr", "2a", 0, 0, 0], ["Bi", "4i", 0, 0, 0.201], ["Bi", "8l", 0, 0.3334, 0.2015], ["Ta", "4i", 0, 0, 0.4107], ["Ta", "8l", 0, 0.3349, 0.412], ["O", "2c", 0.5, 0.5, 0], ["O", "4h", 0, 0.338, 0.5], ["O", "4i", 0, 0, 0.337], ["O", "4j", 0.5, 0, 0.0819], ["O", "4j", 0.5, 0, 0.2503], ["O", "4j", 0.5, 0, 0.4244], ["O", "8l", 0, 0.1608, 0.0738], ["O", "8l", 0, 0.1669, 0.2498], ["O", "8l", 0, 0.1673, 0.4169], ["O", "8l", 0, 0.3354, 0.3379]]}}, "notes_on_the_results": {"notes": ["DFT reaches this structure both by itself and after a learned potential has taken the relaxation's first steps. No distortion of lower symmetry was looked for, except any that an order of spins or orbitals brings, so the crystal may be unstable against one.", "Through its 12 O, Ba shares faces with 3 Ba, 1 Sr and 8 Ta, and corners with 2 Ba and 2 Sr. Through its 12 O, Sr shares faces with 2 Ba, 2 Sr and 8 Ta, and corners with 4 Ba. Through its 8 O, Bi1 shares faces with 2 Bi, edges with 4 Bi, and corners with 2 Bi and 4 Ta. Through its 6 O, Bi2 shares a face with 1 Bi, edges with 6 Bi, and corners with 3 Bi (Bi–O–Bi 116 to 142°) and 2 Ta. Through its 6 O, Ta1 shares faces with 4 Ba, and corners with 4 Bi and 5 Ta (Ta–O–Ta 169 to 180°). Through its 6 O, Ta2 shares faces with 2 Ba and 2 Sr, and corners with 2 Bi and 5 Ta (Ta–O–Ta 160 to 177°).", "The strongest bonds, judged by their lengths, form layers, but the longer bonds between those, of which the shortest is Bi–O at 2.79 Å, add up to enough for the network to count as three-dimensional. They wouldn't if all were about 0.1 Å longer, so calling it three-dimensional says little about how firmly the layers hold.", "The formation energy is relative to bcc Ba, fcc Sr (ferromagnetic in r²SCAN, unlike the real metal; the moments lower that metal by about 8 meV per Sr atom), rhombohedral Bi, bcc Ta and O₂ molecules.", "No moments survive from a start with parallel spins.", "Whether the band gap is direct is left open, since the calculated cell is nearly 3 copies of a smaller one, whose bands it folds together.", "Its band edges weren't searched for again with spin–orbit coupling, so its gap with that may be too wide.", "Without spin–orbit coupling, a wide gap in r²SCAN of an oxide of Bi is typically within about 10% of the measured edge of absorption."]}, "run_times": {"relaxation_and_ground_state": ["The learned potential PET-MAD, first guess at the structure, which DFT may not use (42 atoms): 17 s on 4 vCPUs (Intel Xeon).", "r²SCAN single point, 3 runs (42 atoms): from 22 s (15 k-points) to 1.8 min (24 k-points, spin-polarised) on 4 vCPUs (Intel Xeon), summing to 3.1 min.", "r²SCAN relaxation, 4 runs (42 atoms): from 32 s (15 k-points, 6 steps) to 2.7 min (80 k-points, 2 steps) on 4 vCPUs, summing to 5.7 min.", "r²SCAN single point with band energies, 2 runs (42 atoms, 24 k-points): 68 s (bands at 17 k-points) and 4.5 min (bands at 39 k-points) on 4 vCPUs.", "r²SCAN+SOC single point with band energies (42 atoms, 15 k-points, bands at 10 k-points): 1.9 min on 4 vCPUs (Intel Xeon 6975P-C).", "Together these used 66 vCPU-minutes."]}}